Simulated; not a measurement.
{"material": "amorphous Al₂Mg₂O₅ on Si", "family": "amorphous insulators on silicon, germanium and other cubic channels", "design": {"channel": "Si", "host": "Al", "guest": "Mg", "share": 0.5, "nitrogen": 0}, "what": "one cell of amorphous Al₂Mg₂O₅", "formula": "Al28Mg28O70", "method": "Quenched from the melt with the learned potential PET-MAD, which also gave the vibrations, and relaxed with its cell in r²SCAN (our DFT code). The gap with vibrations is from one snapshot, so its difference from the gap at rest is noisy. A gap is at Γ. It passes over one filled level for every 20 anions, and up to as many empty ones that are spread over fewer than ten atoms. The optical permittivity is from r²SCAN in VASP.", "check_against_measurements": {"summary": "This method failed its check, against internal photoemission from one group on 12 channels and photoemission from seven groups on silicon. Between channels, a change in the insulator's conduction edge over the channel's valence edge was 0.68 eV off (root mean square), where 0.5 was allowed and predicting no change gives 0.70. A change of insulator was 0.69 eV off for electrons, against 0.64, and 0.87 for holes, against 0.92. Without silica, both were about twice as far off as predicting no change. Against internal photoemission, the conduction edges of insulators other than silica lay 0.5 eV too low on silicon, on average, and 0.5 eV too high on germanium. Barriers for holes were 0.7 eV too high on average, and Al₂O₃'s and HfO₂'s on silicon 0.9 to 2.3 eV too high. Nine of the alloy channels weren't compared, SiGe among them. The channel's gap, which the barrier for electrons subtracts, is unchecked, as are the density, the permittivity and the bonds.", "properties": {}}, "caveats": ["By our own rule, a cell is partly crystallised if its cations' strongest Bragg peak is over half a perfect crystal's. Glassy ones have 0.15 to 0.4 of it, and some lie between.", "The hybrid's gaps of these glasses can miss those of real films by about 2 eV either way. Silica's is 9.9 eV against a measured 8.9 (Afanas'ev and Stesmans, 2000)."], "quench_ps": 14.7, "partly_crystallised": false, "density_g_cm3": 2.804, "optical_permittivity_zz": 2.65, "gap_ev": {"r2scan": 3.911, "hse06": 4.979, "dielectric_dependent_pbe0": 6.955, "dielectric_dependent_pbe0_with_vibrations": 6.565}, "cations": {"Al": {"anions_around": 4.107, "median_bond_angstrom": 1.77}, "Mg": {"anions_around": 4.643, "median_bond_angstrom": 2.029}}, "largest_force_left_ev_angstrom": 0.03, "structure_from_learned_potential": {"lattice_angstrom": [[11.466, 0.0, 0.0], [0.0, 11.466, 0.0], [0.0, 0.0, 11.466]], "sites_fractional": [["O", 0.3657, 0.0358, 0.9781], ["Mg", 0.3075, 0.4887, 0.851], ["O", 0.4696, 0.4716, 0.9101], ["Al", 0.8677, 0.0816, 0.7422], ["O", 0.7685, 0.1913, 0.7019], ["O", 0.9174, 0.6797, 0.8644], ["O", 0.1411, 0.6561, 0.4823], ["O", 0.6153, 0.5985, 0.5273], ["Al", 0.8922, 0.9456, 0.5671], ["Al", 0.7301, 0.0184, 0.3371], ["O", 0.8079, 0.2693, 0.067], ["O", 0.5691, 0.6328, 0.7662], ["O", 0.8699, 0.514, 0.1015], ["O", 0.5296, 0.8991, 0.0833], ["Mg", 0.8602, 0.2182, 0.2281], ["O", 0.0776, 0.2884, 0.0222], ["Al", 0.7121, 0.5086, 0.1129], ["O", 0.3957, 0.5143, 0.3915], ["Al", 0.8544, 0.93, 0.1082], ["Al", 0.8354, 0.1325, 0.0063], ["Al", 0.2141, 0.0007, 0.962], ["Mg", 0.5889, 0.9855, 0.5281], ["Mg", 0.491, 0.6489, 0.4331], ["Mg", 0.4198, 0.7537, 0.1389], ["Al", 0.5419, 0.6075, 0.9159], ["Al", 0.2268, 0.3272, 0.0492], ["O", 0.433, 0.7101, 0.9632], ["Al", 0.3178, 0.1005, 0.4858], ["Mg", 0.9688, 0.646, 0.5318], ["Al", 0.7061, 0.7166, 0.5486], ["O", 0.7368, 0.8042, 0.0991], ["O", 0.6052, 0.4005, 0.1023], ["O", 0.825, 0.9257, 0.2618], ["O", 0.1606, 0.0819, 0.841], ["Al", 0.353, 0.8539, 0.5983], ["O", 0.6754, 0.5973, 0.9937], ["O", 0.5357, 0.2171, 0.9912], ["O", 0.2432, 0.6463, 0.8132], ["O", 0.616, 0.8318, 0.6093], ["Al", 0.4149, 0.1681, 0.9154], ["Mg", 0.1919, 0.6328, 0.6515], ["O", 0.2126, 0.1148, 0.5918], ["O", 0.0389, 0.5358, 0.6516], ["O", 0.9225, 0.0782, 0.1215], ["Al", 0.8231, 0.406, 0.5136], ["Al", 0.3711, 0.2194, 0.2897], ["Mg", 0.2655, 0.6268, 0.369], ["Mg", 0.8364, 0.6952, 0.0137], ["O", 0.95, 0.8406, 0.0349], ["Mg", 0.9027, 0.5471, 0.7541], ["O", 0.1148, 0.8886, 0.3209], ["O", 0.745, 0.0097, 0.0096], ["O", 0.3473, 0.9062, 0.2115], ["Mg", 0.9257, 0.379, 0.0117], ["O", 0.6566, 0.8308, 0.8575], ["Mg", 0.5953, 0.2287, 0.1696], ["O", 0.2517, 0.2993, 0.2108], ["O", 0.5985, 0.9444, 0.3578], ["Mg", 0.2602, 0.2006, 0.7416], ["Mg", 0.6068, 0.4955, 0.6606], ["O", 0.0762, 0.634, 0.0701], ["Mg", 0.068, 0.1598, 0.1404], ["Al", 0.9889, 0.5772, 0.1808], ["Mg", 0.767, 0.1888, 0.5227], ["O", 0.2507, 0.4729, 0.0201], ["O", 0.8261, 0.689, 0.6398], ["O", 0.5127, 0.7289, 0.2824], ["O", 0.1111, 0.2897, 0.7047], ["Al", 0.6526, 0.8864, 0.9995], ["O", 0.4077, 0.9774, 0.5191], ["O", 0.4112, 0.825, 0.7423], ["O", 0.3817, 0.2363, 0.4521], ["O", 0.5942, 0.1536, 0.539], ["O", 0.2033, 0.8575, 0.6287], ["O", 0.7485, 0.7449, 0.4037], ["Mg", 0.8151, 0.7869, 0.7793], ["O", 0.9133, 0.1333, 0.8755], ["O", 0.6448, 0.3473, 0.8209], ["O", 0.5102, 0.3094, 0.3058], ["Al", 0.203, 0.5694, 0.1239], ["Al", 0.5545, 0.2845, 0.4605], ["O", 0.8304, 0.9375, 0.7102], ["O", 0.1732, 0.0344, 0.1087], ["Al", 0.5671, 0.3616, 0.9539], ["O", 0.7018, 0.3377, 0.4515], ["O", 0.8744, 0.5288, 0.4422], ["O", 0.9164, 0.6738, 0.2679], ["O", 0.7815, 0.4446, 0.6605], ["Mg", 0.5624, 0.2339, 0.6943], ["Al", 0.4275, 0.0029, 0.1172], ["Al", 0.7948, 0.612, 0.3446], ["O", 0.2653, 0.0897, 0.3389], ["Mg", 0.1355, 0.9984, 0.6925], ["Al", 0.2126, 0.9733, 0.2461], ["Al", 0.1277, 0.4155, 0.6173], ["Al", 0.1273, 0.3541, 0.3122], ["O", 0.9091, 0.3814, 0.8451], ["O", 0.5114, 0.3678, 0.5909], ["O", 0.6856, 0.5503, 0.2575], ["Mg", 0.9503, 0.832, 0.3256], ["Al", 0.3239, 0.763, 0.8645], ["O", 0.3651, 0.7584, 0.4767], ["O", 0.4265, 0.1653, 0.7645], ["Al", 0.5621, 0.7844, 0.7457], ["O", 0.2965, 0.2681, 0.9261], ["O", 0.9673, 0.8336, 0.5004], ["Mg", 0.0622, 0.7511, 0.9471], ["Mg", 0.0591, 0.2046, 0.5545], ["O", 0.1529, 0.3604, 0.4676], ["Al", 0.7872, 0.3323, 0.767], ["Mg", 0.0489, 0.2382, 0.8555], ["O", 0.2115, 0.8511, 0.926], ["O", 0.9831, 0.0621, 0.6305], ["Mg", 0.6628, 0.8057, 0.2598], ["Mg", 0.3564, 0.4048, 0.5201], ["O", 0.7892, 0.0216, 0.4819], ["O", 0.2947, 0.6541, 0.2015], ["Mg", 0.4416, 0.8732, 0.3568], ["Mg", 0.1371, 0.8238, 0.4754], ["Mg", 0.5226, 0.4735, 0.2707], ["O", 0.2688, 0.466, 0.6582], ["O", 0.7163, 0.1543, 0.2759], ["O", 0.1091, 0.4934, 0.2391], ["O", 0.4499, 0.1297, 0.1929], ["O", 0.0176, 0.2585, 0.2704], ["O", 0.9142, 0.284, 0.5226]]}, "structure_after_r2scan": {"lattice_angstrom": [[11.756, 0.179, -0.217], [0.179, 11.756, -0.029], [-0.217, -0.029, 10.959]], "sites_fractional": [["O", 0.367, 0.0339, 0.9702], ["Mg", 0.3103, 0.4838, 0.8539], ["O", 0.4724, 0.4679, 0.9099], ["Al", 0.8773, 0.0856, 0.735], ["O", 0.7875, 0.2001, 0.6898], ["O", 0.9108, 0.6927, 0.8733], ["O", 0.1425, 0.6599, 0.4886], ["O", 0.6162, 0.5878, 0.5118], ["Al", 0.8949, 0.9441, 0.558], ["Al", 0.7251, 0.0152, 0.3374], ["O", 0.834, 0.2666, 0.0884], ["O", 0.5657, 0.6306, 0.7646], ["O", 0.8675, 0.515, 0.1021], ["O", 0.5532, 0.917, 0.0878], ["Mg", 0.8722, 0.2199, 0.2673], ["O", 0.08, 0.2858, 0.0271], ["Al", 0.7129, 0.4925, 0.1144], ["O", 0.396, 0.5273, 0.4206], ["Al", 0.8571, 0.9316, 0.1127], ["Al", 0.8451, 0.1339, 0.0173], ["Al", 0.2186, 0.9999, 0.9542], ["Mg", 0.5921, 0.9868, 0.5329], ["Mg", 0.4827, 0.6657, 0.4423], ["Mg", 0.404, 0.7425, 0.1479], ["Al", 0.5354, 0.6022, 0.9189], ["Al", 0.2244, 0.3238, 0.0485], ["O", 0.4355, 0.7091, 0.9709], ["Al", 0.3188, 0.103, 0.488], ["Mg", 0.9704, 0.6488, 0.5197], ["Al", 0.7021, 0.7069, 0.5387], ["O", 0.7489, 0.8073, 0.0848], ["O", 0.6299, 0.3767, 0.093], ["O", 0.8193, 0.9236, 0.2671], ["O", 0.1587, 0.0861, 0.8348], ["Al", 0.3483, 0.8648, 0.6006], ["O", 0.6685, 0.5889, 0.9986], ["O", 0.5317, 0.2144, 0.9724], ["O", 0.2603, 0.643, 0.8109], ["O", 0.6052, 0.8168, 0.5958], ["Al", 0.4064, 0.1659, 0.9079], ["Mg", 0.1879, 0.6178, 0.6572], ["O", 0.2031, 0.1265, 0.5765], ["O", 0.0369, 0.5368, 0.654], ["O", 0.9265, 0.0711, 0.1378], ["Al", 0.8098, 0.4056, 0.4994], ["Al", 0.3735, 0.2194, 0.2867], ["Mg", 0.2688, 0.6354, 0.3801], ["Mg", 0.8146, 0.6743, 0.0098], ["O", 0.9745, 0.8432, 0.0953], ["Mg", 0.8991, 0.5531, 0.7517], ["O", 0.1315, 0.8922, 0.3195], ["O", 0.7585, 0.0122, 0.0024], ["O", 0.3542, 0.9076, 0.1988], ["Mg", 0.9317, 0.3757, 0.0222], ["O", 0.6569, 0.8377, 0.8445], ["Mg", 0.5945, 0.2319, 0.1813], ["O", 0.2548, 0.3, 0.2128], ["O", 0.5938, 0.9519, 0.3535], ["Mg", 0.2466, 0.2104, 0.7336], ["Mg", 0.6068, 0.4898, 0.6581], ["O", 0.0729, 0.6254, 0.0653], ["Mg", 0.0659, 0.153, 0.1415], ["Al", 0.9895, 0.5742, 0.1792], ["Mg", 0.752, 0.1887, 0.5057], ["O", 0.2474, 0.4655, 0.0185], ["O", 0.8225, 0.6871, 0.6362], ["O", 0.5105, 0.739, 0.2867], ["O", 0.0876, 0.2863, 0.6944], ["Al", 0.6621, 0.8976, 0.9905], ["O", 0.4107, 0.9826, 0.527], ["O", 0.4117, 0.8239, 0.7457], ["O", 0.3791, 0.2357, 0.4563], ["O", 0.5909, 0.1556, 0.5467], ["O", 0.205, 0.8778, 0.6294], ["O", 0.7405, 0.7399, 0.3922], ["Mg", 0.8134, 0.795, 0.7728], ["O", 0.9184, 0.1345, 0.8798], ["O", 0.6487, 0.3453, 0.8133], ["O", 0.5015, 0.3152, 0.3094], ["Al", 0.1982, 0.5608, 0.124], ["Al", 0.5368, 0.2788, 0.4685], ["O", 0.8514, 0.9399, 0.7139], ["O", 0.1749, 0.0371, 0.1013], ["Al", 0.5693, 0.3543, 0.9474], ["O", 0.6752, 0.3525, 0.4524], ["O", 0.8704, 0.5256, 0.4407], ["O", 0.9283, 0.6699, 0.2772], ["O", 0.783, 0.4441, 0.6545], ["Mg", 0.5498, 0.2357, 0.7039], ["Al", 0.4377, 0.004, 0.1146], ["Al", 0.8011, 0.616, 0.3355], ["O", 0.28, 0.0871, 0.3312], ["Mg", 0.1312, 0.0151, 0.6768], ["Al", 0.2221, 0.9738, 0.2404], ["Al", 0.1183, 0.4122, 0.6218], ["Al", 0.1344, 0.3483, 0.3097], ["O", 0.9058, 0.3864, 0.8502], ["O", 0.5024, 0.369, 0.5982], ["O", 0.6932, 0.5403, 0.261], ["Mg", 0.9742, 0.8339, 0.2873], ["Al", 0.3245, 0.763, 0.8658], ["O", 0.3565, 0.7721, 0.4736], ["O", 0.4104, 0.1675, 0.7496], ["Al", 0.5579, 0.7784, 0.7414], ["O", 0.2904, 0.2645, 0.9221], ["O", 0.9687, 0.8337, 0.4887], ["Mg", 0.0529, 0.7629, 0.9704], ["Mg", 0.0461, 0.2094, 0.5197], ["O", 0.1517, 0.3678, 0.4692], ["Al", 0.7902, 0.3342, 0.7644], ["Mg", 0.045, 0.2361, 0.8555], ["O", 0.2126, 0.8503, 0.9273], ["O", 0.9791, 0.0669, 0.6102], ["Mg", 0.6529, 0.8143, 0.2475], ["Mg", 0.3474, 0.4065, 0.5288], ["O", 0.7742, 0.0161, 0.4929], ["O", 0.2818, 0.6512, 0.2049], ["Mg", 0.4427, 0.8826, 0.3589], ["Mg", 0.1363, 0.8249, 0.4785], ["Mg", 0.5702, 0.4713, 0.36], ["O", 0.2575, 0.4475, 0.6757], ["O", 0.7212, 0.1573, 0.2946], ["O", 0.104, 0.4801, 0.2313], ["O", 0.4553, 0.1333, 0.1885], ["O", 0.0402, 0.2377, 0.2918], ["O", 0.8893, 0.2779, 0.468]]}, "run_times": ["r²SCAN and HSE06 on the channel's crystal in our DFT code (8 atoms): 26 s on 16 vCPUs (Intel Xeon).", "melt, quench and vibrations of the glass with PET-MAD, 6 runs (126 atoms): 1,269 to 2,663 s each on 4 vCPUs (AMD EPYC, Intel Xeon).", "r²SCAN relaxation of the glass in our DFT code, 6 runs (126 atoms): 90 to 244 s each on 16 vCPUs (AMD EPYC, Intel Xeon).", "levels of the glass in our DFT code, once with HSE06 and twice with dielectric-dependent PBE0, 6 runs (126 atoms): 185 to 324 s each on 16 vCPUs (AMD EPYC).", "melt and quench of the insulator on the channel with PET-MAD, 10 runs (248 atoms): 1,133 to 1,748 s each on 16 vCPUs (AMD EPYC).", "r²SCAN relaxation of the stack in our DFT code, 10 runs (248 atoms): 90 to 216 s each on 16 vCPUs (AMD EPYC, Intel Xeon)."]}